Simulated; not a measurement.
{"formula": "C16H18N4O4", "space_group": "P-1", "property": "effective masses", "method": {"name": "r²SCAN+rVV10 without spin–orbit coupling or phonons, as the bare bands' conductivity masses, averaged over each edge's carriers at 300 K", "program": "The DFT code and BoltzTraP2 26.3.1"}, "notes": ["A carrier's mass is the harmonic mean over directions.", "The distance to the next band is the least at one k-point, among the states within 0.1 eV of the edge.", "Values are capped at 50 mₑ. A heavier mass is only rough, and the interpolation's noise can make it far too light.", "Coordinates of k are in the reciprocal axes of the conventional cell."], "caution": "Some of these results are doubtful; see the notes after them.", "structure": {"cell": {"a": 5.083, "b": 6.973, "c": 11.291, "alpha": 99.08, "beta": 104.75, "gamma": 101.66}, "sites": [["C", "2i", 0.0606, 0.3612, 0.2069], ["C", "2i", 0.1838, 0.0613, 0.1787], ["C", "2i", 0.1988, 0.4298, 0.124], ["C", "2i", 0.2535, 0.1621, 0.6319], ["C", "2i", 0.3226, 0.1169, 0.0929], ["C", "2i", 0.328, 0.3051, 0.0644], ["C", "2i", 0.3959, 0.4547, 0.5324], ["C", "2i", 0.4293, 0.2512, 0.5559], ["H", "2i", 0.047, 0.5455, 0.7466], ["H", "2i", 0.1213, 0.9135, 0.6791], ["H", "2i", 0.172, 0.9156, 0.2025], ["H", "2i", 0.2017, 0.5785, 0.1064], ["H", "2i", 0.1805, 0.439, 0.4748], ["H", "2i", 0.3508, 0.7397, 0.3945], ["H", "2i", 0.3844, 0.1425, 0.4677], ["H", "2i", 0.4281, 0.3461, -0.0051], ["H", "2i", 0.4224, 0.5573, 0.6211], ["O", "2i", 0.145, 0.2569, 0.6978], ["O", "2i", 0.2341, 0.9676, 0.6227], ["N", "2i", 0.0535, 0.18, 0.233], ["N", "2i", 0.4392, 0.9726, 0.0388]], "relaxed_in": "r²SCAN+rVV10", "starting_structure": "a measured one from the Crystallography Open Database"}, "values": {"electron_mass_mₑ": 3.1, "electron_masses_by_direction_mₑ": {"at 7° from a": 1.3, "at 13° from the normal to the ac plane": 5.5, "normal to the ab plane": "over 50"}, "electron_density_of_states_mass_mₑ": 3.7, "effective_density_of_conduction_states_at_300_K_per_cm3": 1.8e+20, "conduction_bottom_at": "zone-boundary point k = (0, 0.5, 0)", "distance_to_the_next_conduction_band_eV": 1.44, "hole_mass_mₑ": 7.3, "hole_masses_by_direction_mₑ": {"along b": 2.5, "at 12° from a": "over 50", "at 6° from the normal to the ab plane": "over 50"}, "hole_density_of_states_mass_mₑ": 11, "effective_density_of_valence_states_at_300_K_per_cm3": 8.5e+20, "valence_top_at": "zone-boundary point k = (0, 0.5, 0)", "distance_to_the_next_valence_band_eV": 0.17}, "ground_state": {"method": "r²SCAN+rVV10", "program": "dft", "energy_above_hull_meV_per_atom": 216, "magnetic_order": "none"}, "notes_on_the_results": {"notes": ["Electrons, whose edge lies at the zone-boundary point k = (0, 0.5, 0): 1.29 mₑ at 7° from a, 5.50 at 13° from the normal to the ac plane and 60 normal to the ab plane, with a harmonic mean of 3.08. Their density-of-states mass, with all bands and valleys, is 3.68 mₑ. At the edge's own wavevector, the next band lies 1.65 eV higher. Among the states within 0.1 eV of the edge, that vertical distance falls to about 1.44 eV.", "Holes, whose edge lies at the zone-boundary point k = (0, 0.5, 0): 2.48 mₑ along b, 120 at 12° from a and 830 at 6° from the normal to the ab plane, with a harmonic mean of 7.26. Their density-of-states mass, with all bands and valleys, is 10.5 mₑ. At the edge's own wavevector, the next band lies 0.31 eV lower. Among the states within 0.1 eV of the edge, that vertical distance falls to about 0.17 eV.", "HSE06 puts the valence top near k = (0.2, 0.13, −0.2), so the holes' masses may differ from these.", "The remaining notes are on the crystal's structure and ground state.", "Its volume ends 6% smaller than in the measured structure from which it began. The calculation leaves out thermal and zero-point expansion.", "In our tests on crystals of molecules, so narrow a gap in r²SCAN+rVV10 was typically 25 to 40% narrower than HSE06's, which may itself be too narrow."], "on_the_method": {"known_error": "We have no test on crystals of molecules or on bands as narrow as its electrons' and holes', whose masses depend strongly on the functional, and whose real carriers often hop as small polarons."}}, "run_times": {"this_property": ["r²SCAN+rVV10 single point with band energies, 5 runs (42 atoms, 30 k-points): from 7 s (bands at 82 k-points) to 29 s (bands at 320 k-points) on 16 vCPUs, summing to 95 s.", "BoltzTraP2, band interpolation and Boltzmann transport (42 atoms, 4 bands, 427 irreducible k-points): 7 s on 4 vCPUs (AMD EPYC).", "Together these used 26 vCPU-minutes."]}}